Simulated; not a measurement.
{"formula": "TiCrGaC", "space_group": "P6_3mc", "property": "altermagnetism and spin splitting", "method": {"name": "r²SCAN", "program": "dft", "known_error": "Its classing of a given order agreed with a second analysis for all 137 antiferromagnets in our tests, so it is as sure as the calculated order and structure."}, "notes": ["The remaining notes are on the crystal's structure and ground state.", "r²SCAN puts the magnetic metals Cr, Fe and Co too low in energy beside many of their compounds, so one that has been made can seem unstable, most of all where that element is among its competing phases.", "r²SCAN can give a metal moments that are too large, or that the real one lacks, and can choose the wrong order."], "caution": "The crystal's structure or ground state is in some doubt; see the notes after the results.", "values": {"is_altermagnet": false, "largest_spin_moment_within_a_sphere_μB": 1.49, "best_other_order_less_best_altermagnet_meV_per_magnetic_atom": -10}, "structure": {"cell": {"a": 2.987, "c": 12.886}, "sites": [["Ti", "2b", "1/3", "2/3", 0], ["Cr", "2b", "1/3", "2/3", 0.3287], ["Ga", "2b", "1/3", "2/3", 0.6701], ["C", "2a", 0, 0, 0.4081]], "relaxed_in": "r²SCAN", "starting_structure": "a calculated one from the Open Quantum Materials Database"}, "ground_state": {"method": "r²SCAN", "program": "dft", "energy_above_hull_meV_per_atom": 80, "magnetic_order": "antiferromagnetic"}, "notes_on_the_results": {"notes": ["In the calculated order, spins are opposed in 2/3 of the Cr–Cr pairs at 2.99 Å. The real crystal's pattern can be another.", "It isn't an altermagnet, since a translation takes one spin's atoms to the other's, which makes the two spins' bands the same at every k-point. Of the orders that were searched, the best altermagnet lies 10 meV per Cr higher. That compares the best order of each sort on the structure and k-points of the search's rougher runs, and so leaves out what each gains by relaxing.", "The remaining notes are on the crystal's structure and ground state.", "A non-collinear magnetic order, of which none was calculated, is likely to be lower.", "In its magnetic order, a distortion strains the crystal by up to 0.2% and shifts atoms by up to 0.01 Å, which is averaged out in the structure that is given."]}}